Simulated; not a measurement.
{"formula": "BaPdPuO6", "space_group": "P-31c", "property": "magnetic ground state among collinear orders", "method": {"name": "r²SCAN", "program": "dft", "known_error": "On compounds of Ce, Yb and the actinides in our tests, it told rightly whether a magnet has a net moment or is an antiferromagnet in 29 of 41, and gave moments to 30 of 43 that have no magnetic order."}, "notes": ["The moments are spins alone, and a site's is that within a sphere whose radius is about 0.4 of its atom's shortest bond.", "A partly filled 5f shell has several states in r²SCAN, and a calculation can end in one that is up to 0.1 eV per atom above the lowest, with another gap and another ranking of the magnetic orders.", "The moments on plutonium are the spins alone, without the orbital moment, which opposes the spin and is usually as large or larger. The real moments on plutonium, and their order, may be quite different, or they may vanish.", "r²SCAN puts the filled 5f levels of plutonium too high and the empty ones too low, so the real gap may be much wider than r²SCAN's, as it was by 1.5 to 2 eV in our tests of three dioxides.", "With spin–orbit coupling a gap in r²SCAN is usually too narrow, so it needn't be nearer the real one than the gap without.", "The nearest spins form triangles, whose three spins can't all be opposed. So a non-collinear order, which this search leaves out, may be lower."], "caution": "Some of these results are doubtful; see the notes after them.", "structure": {"cell": {"a": 5.34, "c": 11.795}, "sites": [["Ba", "2b", 0, 0, 0], ["Pd", "2c", "1/3", "2/3", 0.25], ["Pu", "2d", "2/3", "1/3", 0.25], ["O", "12i", -0.0074, 0.3632, 0.6544]], "relaxed_in": "r²SCAN", "starting_structure": "a calculated one from the Alexandria database"}, "values": {"magnetic_order": "antiferromagnetic", "kind_of_order_is_decided_in_this_method": false, "net_moment_μB_per_formula_unit": 0.0, "site_moments_μB": {"Pu": [2.05, -2.05], "O": [0.08, -0.08]}, "with_spin_orbit": {"sizes_of_spin_moments_μB": {"Pu": 1.87}}, "without_it_on_the_same_k_points": {"sizes_of_spin_moments_μB": {"Pu": 2.05}}, "list_of_orders_from_another_structure_or_filling": [{"order": "the ground state's order (spins opposed in 2/3 of the Pu–Pu pairs at 5.34 Å and 1/3 at 6.66 Å)", "energy_meV_per_magnetic_atom": -157}, {"order": "spins opposed in 2/3 of the Pu–Pu pairs at 5.34 Å and half at 6.66 Å", "energy_meV_per_magnetic_atom": -157}, {"order": "spins opposed in 2/3 of the Pu–Pu pairs at 5.34 Å and 2/3 at 6.66 Å", "energy_meV_per_magnetic_atom": -156}, {"order": "parallel spins", "energy_meV_per_magnetic_atom": 0}]}, "ground_state": {"method": "r²SCAN", "program": "dft", "energy_above_hull_meV_per_atom": 83}, "notes_on_the_results": {"notes": ["The values with spin–orbit coupling rest on a further run, with no atom moved and the spins started along c. All the others leave it out. A first run with the coupling lost most or all of the spin moments, or their order, so the values with it are from a repeat, which started from larger moments and ended lower in energy. A small change in an actinide's spin doesn't show that the coupling matters little.", "By their coarse meshes of k-points, the list's energies can be several meV off.", "The magnetic order is undecided, since the lowest states are too close to rank with confidence. One of them has a net moment of 2.0 μB per formula unit, and the values are for another. Spins are opposed in 2/3 of the Pu–Pu pairs at 5.34 Å and in 1/3 at 6.65 Å. The spins form (100) layers 1.5 to 3.1 Å apart, two up and two down.", "This is the lowest state found from seven collinear starts. The list's distances and energies, per Pu, are from rougher runs with fewer k-points, on the structure to which parallel spins first relaxed. With the two compared states relaxed and with the full k-points, this state lies 0.8 meV per Pu below parallel spins. The gap depends on the order: in r²SCAN and on the same k-points, another state, with a net moment of 2.0 μB per formula unit, has a gap that is 0.14 eV narrower. The list leaves out further states, from +0.2 up. In the list, the state at 0 is a metal.", "Parallel spins gain 184 meV per Pu on leaving the crystal's symmetry, under which the electrons share a degenerate level's orbitals equally. That comes from filling some of those orbitals rather than others, together with the distortion, and mostly from the filling if the atoms hardly move. The comparison of the orders allows for it.", "Spin–orbit coupling, which the search of orders leaves out, splits an f shell's levels by itself, so the real crystal may gain nothing by distorting.", "In its magnetic order, a distortion strains the crystal by up to 0.3% and shifts atoms by up to 0.05 Å, which is averaged out in the structure that is given. Before that averaging, Pu has 6 O (2 at 2.04, 2 at 2.06 and 2 at 2.09 Å).", "The list is from before parallel spins gained 184 meV per Pu, so its differences hold much of that gain, and aren't couplings of the spins.", "The ground state's band edges weren't searched for again with spin–orbit coupling, so its gap with that may be too wide."]}}